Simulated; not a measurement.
{"formula": "Sr4Mg3Al", "space_group": "P4/mmm", "property": "orbital make-up of the electronic states", "method": {"name": "r²SCAN, with Löwdin's projections of the states", "program": "our DFT code", "known_error": "In our tests on 61 crystals, our DFT code and VASP agreed within 0.05 eV on a centre and 1 point on a share nine times in ten, but another choice of orbitals often changes a share by 10 to 60% of itself, and typically moves a centre by 0.1 eV, or by 0.3 for an early metal's d and 0.7 for a metal's p."}, "notes": ["Our DFT code projects the states on free atoms' orbitals, made orthogonal by Löwdin's method, and our own script averages over energy, so counts and shares are approximate.", "A shell's centre is the mean energy of the middle 80% of its filled states, over all its element's atoms, and its marks are the means around their 10% and 90% points. Its count includes its share of the bonds, so a formally empty shell has one too.", "Energies are from the Fermi level, and states are counted down to −17 eV. A shell may have gaps between its marks, so its centre is a mean and needn't be a level. Weight in a distant band can pull a mark far out, and the centre too.", "Densities of states are of both spins, and are converged to about 5%, except beside narrow peaks and in dips. Those at the Fermi level are averaged over about 0.1 eV, so beside a steep edge they take in its tail.", "The rest of the states lies in shells that aren't named, such as most elements' outer s, or in no orbital, as between the atoms. Most metals' empty p shells aren't projected on, so their neighbours' counts and shares take in part of that weight.", "The empty d shell of Sr is projected on for the shares, and not for the counts.", "The d shell of Sr is wide enough to take in part of the neighbours' states, so its weight at the Fermi level can be too high."], "values": {"filled_shells": {"Al 3p": {"electrons_per_atom": 2.9, "centre_eV": -1.04, "lower_mark_eV": -2.6, "upper_mark_eV": -0.3}}, "states_at_the_fermi_level_per_eV_per_atom": 0.77, "mean_states_per_eV_per_atom_in_ranges_from_the_fermi_level": {"−1.5 to 0 eV": 0.66, "−0.3 to 0 eV": 0.76, "0 to 0.3 eV": 0.75, "0 to 1.5 eV": 0.63}, "shares_at_the_fermi_level_percent": {"Sr 4d": 57, "Al 3p": 12, "the rest": 31}, "states_at_the_fermi_level_per_eV_per_atom_of_its_element": {"Sr 4d": 0.88, "Al 3p": 0.77}}, "structure": {"cell": {"a": 4.086, "c": 16.888}, "sites": [["Sr", "2g", 0, 0, 0.1294], ["Sr", "2g", 0, 0, 0.3877], ["Mg", "1c", 0.5, 0.5, 0], ["Mg", "2h", 0.5, 0.5, 0.258], ["Al", "1d", 0.5, 0.5, 0.5]], "relaxed_in": "r²SCAN", "starting_structure": "a calculated one from the Alexandria database"}, "ground_state": {"method": "r²SCAN", "program": "our DFT code", "energy_above_hull_meV_per_atom": 62, "magnetic_order": "none"}, "notes_on_the_results": {"notes": ["Within 1.5 eV of the Fermi level the density of states, per eV and atom and averaged over about 0.1 eV, is highest (0.93) at −0.50 eV. Within 1.5 eV of the Fermi level it is lowest (0.38) at the lower end of that range."]}, "run_times": {"this_property": ["Our DFT code, r²SCAN single point with density of states, 2 runs (8 atoms, 243 k-points, 1,024-point k-mesh for the density of states): 14 s each on 16 vCPUs (AMD EPYC).", "Of these, the runs added for the analysis of the shells (methods run: r²SCAN) used 3.7 vCPU-minutes.", "Of these, the runs added for the analysis of the Fermi level (methods run: r²SCAN) used 3.7 vCPU-minutes.", "A calculation may also rest on runs that weren't added for it."]}}